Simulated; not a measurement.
{"step": "the O vacancy + H₂ → 2 H on its cations", "site": "a vacancy of O", "place": "2.0 Å into the amorphous HfO₂ from interface 2, amorphous InGa₃Zn₂O₈ over amorphous HfO₂", "stack": "amorphous HfO₂ on amorphous InGa₃Zn₂O₈", "series": ["the reactions of one O vacancy (at O111, a vacancy of O) in a stack of amorphous HfO₂ on amorphous InGa₃Zn₂O₈, by the reagent", "the step the O vacancy + H₂ → 2 H on its cations, at the O vacancy of amorphous HfO₂ in a stack of amorphous HfO₂ on amorphous InGa₃Zn₂O₈, by its depth at interface 2, amorphous InGa₃Zn₂O₈ over amorphous HfO₂", "the O vacancy + H₂ → 2 H on its cations, at the vacancy that O111 leaves in a stack of amorphous HfO₂ on amorphous InGa₃Zn₂O₈, and in stacks made from the same glass, by the channel's share of In among In and Ga"], "model": "The clean cell has 260 atoms and is 11.0 × 11.0 Å in the plane. It repeats 14 Å of amorphous InGa₃Zn₂O₈ and 12 Å of amorphous HfO₂, with no vacuum. The periodic stack has 14 Å of amorphous InGa₃Zn₂O₈ and 12 Å of amorphous HfO₂, with two abrupt interfaces and no hydrogen. Both glasses were melted and quenched together, with walls to keep their cations from mixing, on the learned potential NEP89, and then annealed on the learned potential PET-MAD, while a restraint kept the layers from polarising along the normal. This one was chosen from 8 that r²SCAN relaxed, by their energies, gaps, built-in fields and odd coordinations. It was quenched as InGaZnO₄, and Ga then replaced half of the In, evenly in depth and on the sites with fewer neighbours. r²SCAN aged it by keeping whichever of 601 local disturbances lowered it, and relaxed its atoms and its period at a fixed area. The glass rearranged on that replacement, with atoms moving by up to 2.3 Å, so a site may have other neighbours than in the InGaZnO₄ stack. It is one model of many possible local structures.", "method": "Plane-wave PAW DFT in our DFT code, with waves that fade out about a cutoff of 510 eV and end at 561, the one k-point (¼, ¼, ¼) and 0.01 eV of Gaussian smearing. A model of springs sketched routes for this step, with its possible partners and the sides from which they meet. A learned potential followed those, and proposed 2 routes. The meta-GGA r²SCAN took a single point at each one's top, and relaxed the ends of each, with all atoms free in a fixed lattice. It ran a climbing-image nudged elastic band of five inner images on 2 of them, and the one with about the lowest top is given, with a preference for the named bonds and for low ends. The values in the screened hybrid HSE06, the double range-separated hybrid HISS, r²SCAN+rVV10 and the GGA RPBE are single points on r²SCAN's structures. The periodic images of each stage's fitted dipole are removed by this study's own model of layered dielectrics. Every functional's start, top and end were solved with a search for lower electronic states. This is one step at one site of one model, and another mechanism can be lower. The energies have no vibrations, tunnelling or temperature.", "known_errors": "Against 10 measured activation energies of H₂'s reaction with dangling bonds and of the H's loss, with zero-point terms, HSE06 was 0.35 eV off on average (16% of their size). That missed our marks, but beat predicting no change between like cases. The others' mean misses were: HISS 0.36 eV (17%), r²SCAN 0.39 eV (18%). At the Si and Ge of a channel, its barriers counted from H₂ in the gas were on average 0.33 eV too low (21%), and its energies to free an H atom 0.48 eV too high (18%). Some of the measured barriers count from H₂ dissolved in the oxide, which could move that first error by 0.1 eV (6%) either way. Those are all in Si, SiGe, SiC or SiO₂, and no other material's, passivant's or step's energy was checked. In 162 cases drawn at random, a wider search from another seed found a top over 0.1 eV lower in r²SCAN for 11, by up to 1.05 eV (65% of its barrier). In 124 cases, VASP's r²SCAN barrier on the same structures differed by 0.01 eV on average (0.9%).", "notes": ["In r²SCAN an atom over 5 Å away moves by over 0.4 Å between the ends, so the energies may include a change in the stack itself.", "The hybrids' values are single points on r²SCAN's path.", "In HSE06, HISS, r²SCAN, r²SCAN+rVV10 and RPBE the start has two electrons in the stack's own bands, or on atoms further from the site. Its energy then may depend on this thin cell, so no barrier or reaction energy uses it.", "In HSE06, HISS, r²SCAN, r²SCAN+rVV10 and RPBE the top has an electron in the stack's own bands, or on atoms further from the site. Its energy then may depend on this thin cell, so no barrier or reaction energy uses it."], "conventions": "The reaction energy is the end's less the start's. Each is this route's own local minimum, with the reactants or the products side by side, and their lowest form can lie well under it. Atoms keep their numbers in the clean stack, but for added ones and the site's own H, which follow those, and z runs across the layers. Each near atom is given in one periodic image, so a bond may cross the cell's edge. An IAO charge is an atom's charge in our DFT code's intrinsic atomic orbitals.", "bonds_in_r²SCAN": {"broken": ["Zn49–O215", "Hf152–O231", "H261–H262"], "formed": ["In24–O231", "Zn49–O98", "Hf151–H261", "Hf151–H262", "Hf152–H261", "Hf157–H261"]}, "paths": {"r²SCAN": {"note": "These energies are of the electronic state that the band followed. With the atoms unmoved, the search for lower states lowered the top by 0.24 eV. Only the start, top and end were searched.", "distance_along_it_angstrom": [0.0, 0.78, 1.43, 2.1, 2.78, 3.36, 3.91], "uncorrected_energy_eV": [0.0], "lengths_angstrom": {"In24–O231": [2.86, 2.8, 2.55, 2.22, 2.17, 2.16, 2.16], "Zn49–O98": [2.96, 2.42, 2.25, 2.19, 2.18, 2.16, 2.15], "Zn49–O215": [2.22, 2.87, 3.1, 3.17, 3.19, 3.22, 3.27], "Hf151–H261": [2.54, 2.52, 2.5, 2.27, 2.06, 2.05, 2.06], "Hf151–H262": [3.29, 3.25, 2.91, 2.72, 2.66, 2.39, 2.15], "Hf152–O231": [2.12, 2.12, 2.31, 2.95, 3.14, 3.18, 3.19], "Hf152–H261": [2.34, 2.35, 2.33, 1.98, 1.95, 1.99, 2.01], "Hf152–H262": [2.34, 2.38, 2.33, 2.01, 1.9, 1.92, 1.92], "Hf157–H261": [3.06, 2.92, 2.71, 2.62, 2.36, 2.3, 2.28], "H261–H262": [0.75, 0.75, 0.75, 0.92, 1.66, 2.03, 2.03]}}}, "hydrogen's_vibrations_in_r²SCAN": {"moving_atoms_with_all_others_held": ["H261", "H262"], "harmonic_modes_per_cm": {"start": [462, 579, 604, 666, 887, 4155], "top": ["373i", 546, 1020, 1144, 1455, 1875], "end": [744, 966, 1090, 1272, 1335, 1537]}, "zero_point_energy_to_add_eV": {"barrier": {"H": -0.081, "D": -0.058}, "reverse_barrier": {"H": -0.056, "D": -0.04}, "reaction_energy": {"H": -0.025, "D": -0.018}}}, "electrons_in_HSE06": {"gap of amorphous InGa₃Zn₂O₈, eV": 2.86, "start": {"iao_charges": {"H261": -0.02, "H262": 0.07, "Hf152": 1.5, "Hf151": 1.58, "Hf157": 1.58}}, "top": {"iao_charges": {"H261": -0.05, "H262": 0.0, "Hf152": 1.32, "Hf151": 1.51, "Hf157": 1.55}, "hirshfeld_spins": {"Hf152": 0.24, "Hf151": 0.14, "H262": 0.14, "H261": 0.11}}, "end": {"iao_charges": {"H261": -0.28, "H262": -0.27, "Hf152": 1.34, "Hf151": 1.46, "Hf157": 1.56}, "localised orbitals over the valence edge of amorphous InGa₃Zn₂O₈": [{"eV": 0.77, "spin": "both", "filling": 1.0, "largest_shares": {"H262": 0.37, "O200": 0.12, "H261": 0.09}}]}}, "ends_in_r²SCAN": {"start": [{"atom": "H261", "bonds_angstrom": {"H262": 0.753}}, {"atom": "H262", "bonds_angstrom": {"H261": 0.753, "Hf152": 2.336}, "bond_angles_degrees": [80.8]}, {"atom": "Hf152", "bonds_angstrom": {"O233": 2.027, "O67": 2.028, "O107": 2.057, "O231": 2.124, "O192": 2.124, "O224": 2.273, "H262": 2.336}}, {"atom": "Hf151", "bonds_angstrom": {"O200": 1.929, "O100": 1.964, "O106": 2.089, "O192": 2.156, "O207": 2.275}}, {"atom": "Hf157", "bonds_angstrom": {"O138": 1.959, "O86": 1.98, "O205": 2.007, "O71": 2.163, "O224": 2.171}}], "end": [{"atom": "H261", "bonds_angstrom": {"Hf152": 2.012, "Hf151": 2.059, "Hf157": 2.283}, "bond_angles_degrees": [100.9, 109.2, 136.8]}, {"atom": "H262", "bonds_angstrom": {"Hf152": 1.922, "Hf151": 2.147}, "bond_angles_degrees": [100.8]}, {"atom": "Hf152", "bonds_angstrom": {"H262": 1.922, "H261": 2.012, "O67": 2.05, "O233": 2.056, "O224": 2.095, "O192": 2.122, "O107": 2.227}}, {"atom": "Hf151", "bonds_angstrom": {"O200": 1.958, "O100": 2.036, "H261": 2.059, "O106": 2.079, "H262": 2.147, "O192": 2.218, "O207": 2.511}}, {"atom": "Hf157", "bonds_angstrom": {"O138": 1.98, "O205": 1.997, "O86": 2.005, "O224": 2.134, "O71": 2.166, "H261": 2.283}}]}, "near_atoms_in_r²SCAN_angstrom": {"start": {"H262": [0.15, -0.48, -0.05], "H261": [0.38, 0.22, 0.06], "Hf152": [0.13, -0.45, 2.28], "O67": [-1.27, -1.52, 1.27], "O200": [0.79, 1.68, -1.3], "O184": [-0.59, -2.04, -1.05], "O224": [1.54, -1.75, 1.06], "O192": [-0.04, 1.64, 1.96], "O189": [-2.39, 0.89, 0.05], "Hf151": [0.94, 2.69, 0.34], "O135": [-1.65, -0.07, -2.17], "Hf141": [-2.49, -1.13, -0.55], "Hf142": [-1.63, 1.86, -1.67], "O71": [1.67, -1.04, -2.25], "O106": [-1.08, 3.09, -0.04], "Hf157": [2.96, -1.32, -0.53], "Hf145": [-0.12, -3.28, 0.49], "Hf155": [-2.24, 2.24, 1.66], "O233": [1.95, 0.05, 3.03], "O205": [3.51, 0.48, -1.24], "O107": [0.54, -2.08, 3.47], "O207": [2.99, 2.36, 1.27], "Ga7": [2.2, -2.79, 2.59], "O258": [1.81, -3.99, -0.43], "Ga31": [3.04, 1.51, 2.92], "O100": [1.6, 4.43, -0.28], "O86": [4.47, -1.44, 0.74], "O231": [-0.68, -0.02, 4.2], "O138": [3.94, -2.36, -1.87], "Ga10": [1.85, -1.02, 4.73], "O98": [-5.28, -1.94, 3.07], "Zn49": [-3.79, -3.37, 5.18], "In24": [-0.66, 0.26, 7.05], "O215": [-3.21, -4.0, 7.23]}, "top, those over 0.1 Å from the start": {"H262": [0.0, 0.0, 0.0], "H261": [0.86, 0.27, 0.15], "Hf152": [0.35, -0.39, 1.94], "O200": [0.68, 1.73, -1.47], "O224": [1.58, -1.81, 0.99], "Hf151": [0.96, 2.53, 0.29], "Hf157": [2.98, -1.15, -0.49], "O233": [1.94, 0.14, 3.08], "O205": [3.51, 0.62, -1.25], "O107": [0.51, -1.93, 3.4], "O207": [3.09, 2.43, 1.35], "O258": [1.76, -4.15, -0.39], "O100": [1.66, 4.29, -0.26], "O86": [4.44, -1.41, 0.85], "O231": [-0.61, 0.06, 4.7], "O138": [3.95, -2.25, -1.8], "Ga10": [1.74, -0.96, 4.69], "O98": [-5.21, -2.01, 3.18], "Zn49": [-4.02, -3.17, 4.61], "In24": [-0.65, 0.23, 6.92], "O215": [-3.17, -4.14, 7.5]}, "end, those over 0.1 Å from the start": {"H262": [-0.11, 0.5, 0.13], "H261": [1.84, 0.56, 0.67], "Hf152": [0.41, -0.31, 1.79], "O67": [-1.25, -1.36, 1.23], "O200": [0.7, 1.76, -1.6], "O224": [1.56, -1.82, 0.92], "O192": [-0.05, 1.74, 2.12], "O189": [-2.62, 0.97, -0.03], "Hf151": [0.95, 2.37, 0.24], "O106": [-1.03, 2.98, 0.0], "Hf157": [2.97, -1.05, -0.48], "O233": [1.91, 0.2, 3.11], "O205": [3.52, 0.69, -1.29], "O107": [0.5, -1.88, 3.37], "O207": [3.16, 2.54, 1.42], "O258": [1.73, -4.21, -0.38], "Ga31": [3.08, 1.59, 2.99], "O100": [1.64, 4.22, -0.25], "O86": [4.41, -1.38, 0.87], "O231": [-0.67, 0.07, 4.78], "O138": [3.95, -2.19, -1.78], "Ga10": [1.73, -0.95, 4.66], "O98": [-5.22, -2.0, 3.18], "Zn49": [-4.04, -3.15, 4.56], "In24": [-0.66, 0.22, 6.93], "O215": [-3.14, -4.17, 7.53]}}, "other_routes_in_r²SCAN": ["Its top lies 1.29 eV under the given one's, and in it H261–H262 doesn't change as named."], "run_times": ["r²SCAN relaxation in our DFT code (260 atoms): 227 s on 16 vCPUs (AMD EPYC).", "r²SCAN single point with a search for lower states in our DFT code, 6 runs (259 to 261 atoms): 201 to 1,140 s each on 32 vCPUs (AMD EPYC, Intel Xeon).", "sketches of the reaction's routes from a model of springs: 5 s on 2 vCPUs (AMD EPYC).", "searches for saddles and their ends with a learned potential, and not DFT (261 atoms): 31 s on one shared H100.", "r²SCAN single point in our DFT code, 2 runs (261 atoms): 70 to 254 s each on 16 vCPUs (AMD EPYC, Intel Xeon).", "r²SCAN relaxation of a reaction's end in our DFT code, 6 runs (259 to 261 atoms): 170 to 1,074 s each on 16 vCPUs (AMD EPYC, Intel Xeon).", "r²SCAN elastic band in our DFT code, 2 runs (261 atoms): 643 to 1,722 s each on 32 vCPUs (Intel Xeon).", "HSE06 single point with a search for lower states in our DFT code, 6 runs (259 to 261 atoms): 62 to 135 s each on one H200.", "HISS single point with a search for lower states in our DFT code, 6 runs (259 to 261 atoms): 82 to 144 s each on one H200.", "RPBE single point with a search for lower states in our DFT code, 6 runs (259 to 261 atoms): 86 to 547 s each on 32 vCPUs (AMD EPYC, Intel Xeon).", "r²SCAN+rVV10 single point with a search for lower states in our DFT code, 6 runs (259 to 261 atoms): 166 to 1,165 s each on 32 vCPUs (AMD EPYC, Intel Xeon).", "r²SCAN displacements of hydrogen in our DFT code, 3 runs (261 atoms): 563 to 803 s each on 16 vCPUs (Intel Xeon)."]}